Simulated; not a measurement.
{"kind": "a ferroelectric domain wall in a random alloy", "material": "Al₀.₇₅₀Lu₀.₂₅₀N", "phase": "wurtzite (P6₃mc), whose non-polar parent has flat hexagonal layers. That phase is assumed, and needn't be the stable one, nor switch in practice", "condition": "on its own relaxed lattice", "wall": "180° wall on (11-20), the armchair inversion boundary", "method": "Plane-wave PAW DFT at 0 K, with no applied field and no zero-point energy, in the DFT code, whose builds are named with the runs below. The main method is r²SCAN+rVV10, on whose forces the structures were relaxed. The periodic cell has 240 sites and two walls, and is 24 Å long. It holds one random arrangement (number 1), with the guests spread evenly over the planes, and its lattice is the single domain's, relaxed in the host's shape. The wall's energy is the mean of four walls, from two cells in which the domains have changed places, so that the alloy's local preference for either domain cancels. One wall was then put at four places, 1.6 Å apart, which climbing elastic bands join, with the wall held flat, so that all the rows of atoms in one plane reverse together. A wall that moves row by row meets lower barriers. The learned potential PET-MAD proposed starts and steps. It relaxed 6 shaken copies of each single domain, 11 of each place of the wall and several starting paths for each band, and DFT tried the lowest. A copy of a single domain in which a row had reversed wasn't counted, though in a rich alloy one can be lower. The values in r²SCAN, PBEsol, LDA and HSE06 are single points on the main method's structures, stretched as each one's lattice of the pure host is, which tend to agree better than separate relaxations would. In a rich alloy the pure host's stretch leaves the other methods under stress. The DFT code's energies are on a shifted 2×2×1 k-mesh, at a cutoff of 540 eV (510 in HSE06). Its search for lower electronic states was on for each of those points, which were closed shells, without spin.", "numerical_checks": "One arrangement in a small cell is only a sample. Along one series of AlScN the wall's energy strayed from a smooth trend by up to about 20%. Barriers hold only for the cell that is named, since in AlN eight lone defects' effects on one changed by 100% of their mean size, on average, in a cell of twice the area.", "series": ["The 180° wall on (11-20), the armchair inversion boundary, in AlN alloyed with Lu, in arrangement 1, changing the share of its Al that is replaced", "The 180° wall on (11-20), the armchair inversion boundary, in AlN with about 25% of its Al replaced, in arrangement 1, changing the guests"], "lab_check": "No measured barrier or binding energy was found, nor any directly measured wall energy, so those are unchecked. The main method met five of six marks on walls' structure and gap, which were set beforehand. At GaN's (10-10) wall one domain's Ga layers lie 7.5 pm along c from the other's N layers, against a measured 8 ± 1 (7% less), and the wall expands by 4.7 pm, against 0 ± 4, which is the miss (1.7% of the planes' spacing; Labat et al., doi:10.1021/acsnano.5b03857). That plane is lower than (11-20), as is seen. The gap there is unchanged within 0.4%, where luminescence suggests a fall of 0.55% (arXiv:1607.04036). That met its mark only barely, so small changes of a gap shouldn't be trusted. In GaN with 31% Sc, the steps between facing columns are 2% larger for the metals, and 15% smaller for N, than those imaged in a film that its authors modelled at that share (arXiv:2312.08645).", "wall_energy_mJ_per_m2": {"r²SCAN+rVV10": 265, "r²SCAN": 254, "PBEsol": 248, "LDA": 263, "HSE06": 250}, "mean_barrier_of_the_three_steps_in_both_directions_mJ_per_m2": {"r²SCAN+rVV10": 198, "r²SCAN": 198, "PBEsol": 179, "LDA": 189, "HSE06": 195}, "agreement": "The methods agree on the sign of the wall's energy, and span 6% of the largest value. The methods agree on the sign of the mean barrier to one step of the wall, and span 10% of the largest value.", "frame": "The wall lies in the xy plane, with the domain A above it and B below, and a step moves it upwards, so that B grows. From the non-polar parent, A's cations are shifted against its anions towards +x, and B's towards −x, and at a 90° wall both towards +z as well. A row is a line of atoms along x.", "steps": [{"band": 1, "cations_in_the_rows_that_reverse": {"Al": 6, "Lu": 2}, "barrier_upwards_and_downwards_eV": {"r²SCAN+rVV10": [1.226, 1.198], "r²SCAN": [1.223, 1.195], "PBEsol": [1.121, 1.087], "LDA": [1.178, 1.139], "HSE06": [1.139, 1.145]}}, {"band": 2, "cations_in_the_rows_that_reverse": {"Al": 6, "Lu": 2}, "barrier_upwards_and_downwards_eV": {"r²SCAN+rVV10": [1.761, 1.284], "r²SCAN": [1.761, 1.287], "PBEsol": [1.603, 1.162], "LDA": [1.659, 1.205], "HSE06": [1.787, 1.235]}}, {"band": 3, "cations_in_the_rows_that_reverse": {"Al": 6, "Lu": 2}, "barrier_upwards_and_downwards_eV": {"r²SCAN+rVV10": [1.137, 1.912], "r²SCAN": [1.144, 1.923], "PBEsol": [1.041, 1.738], "LDA": [1.069, 1.784], "HSE06": [1.13, 1.946]}}], "in_r²SCAN+rVV10": {"lattice_Å": {"a": 3.255, "c": 5.099}, "shift_between_the_domains_as_a_share_of_the_pure_host's": 0.974, "wall's_area_in_the_cell_Å2": 115.0, "pure_host's_wall_energy_mJ_per_m2": 299, "bonds_and_charges": {"about": "An ion's neighbours are the counter-ions within 1.27 times the mean of its three shortest bonds.", "in_a_single_domain": {"Al": {"ions_by_number_of_neighbours": {"4": 90}, "shortest_mean_longest_bond_Å": [1.832, 1.918, 2.053], "least_and_most_Bader_charge": [2.48, 2.5]}, "N": {"least_and_most_Bader_charge": [-2.5, -1.99]}, "Lu": {"ions_by_number_of_neighbours": {"4": 29, "5": 1}, "shortest_mean_longest_bond_Å": [2.086, 2.151, 2.684], "least_and_most_Bader_charge": [1.89, 1.96]}}, "within_2.9_Å_of_the_walls": {"Al": {"ions_by_number_of_neighbours": {"4": 48}, "shortest_mean_longest_bond_Å": [1.821, 1.913, 2.048], "least_and_most_Bader_charge": [2.48, 2.51]}, "N": {"least_and_most_Bader_charge": [-2.51, -1.98]}, "Lu": {"ions_by_number_of_neighbours": {"4": 15, "5": 1}, "shortest_mean_longest_bond_Å": [2.041, 2.156, 2.701], "least_and_most_Bader_charge": [1.88, 1.97]}}}}, "gap_on_the_k-mesh,_which_misses_Γ,_in_a_single_domain_and_with_the_walls_eV": {"r²SCAN+rVV10": [4.0, 3.85], "HSE06": [4.81, 4.65]}, "structure_in_r²SCAN+rVV10": {"about": "The atoms within 2.9 Å of the plane where the domains were joined, in Å.", "cell": [[10.198, 0.0, 0.0], [0.0, 11.275, 0.0], [-0.069, 2.761, 24.475]], "atoms": ["Al -0.242 4.616 -2.481", "Al 2.199 6.443 -2.399", "N 0.308 6.473 -2.458", "N 2.693 4.572 -2.424", "Al -0.318 10.304 -2.468", "Al 2.204 0.897 -2.445", "N 0.313 0.859 -2.526", "N 2.734 10.376 -2.293", "Lu 4.897 4.651 -2.379", "Al 7.478 6.423 -2.371", "N 5.623 6.639 -2.154", "N 8.024 4.618 -2.533", "Lu 4.897 10.310 -2.465", "Al 7.484 0.970 -2.607", "N 5.612 0.996 -2.659", "N 7.975 10.409 -2.568", "Al -0.156 1.840 -0.949", "Al 2.143 3.677 -0.827", "N 0.248 3.692 -0.867", "N 2.631 1.843 -0.842", "Al -0.123 7.383 -0.842", "Al 2.207 9.288 -0.851", "N 0.203 9.303 -0.892", "N 2.671 7.434 -0.851", "Lu 4.845 1.845 -0.880", "Al 7.605 3.688 -0.886", "N 5.714 3.730 -0.680", "N 8.108 1.909 -1.107", "Al 4.653 7.479 -0.774", "Lu 7.476 9.137 -0.884", "N 5.283 9.186 -0.693", "N 8.214 7.133 -0.846", "Al 0.407 10.222 0.795", "Al 2.773 0.769 0.797", "N 0.024 0.850 0.801", "N 2.318 10.179 0.821", "Al 0.307 4.588 0.860", "Al 2.771 6.476 0.856", "N 0.002 6.465 0.880", "N 2.286 4.615 0.843", "Al 5.378 10.169 0.871", "Lu 8.041 0.940 0.810", "N 4.703 0.592 0.814", "N 7.262 10.306 0.852", "Lu 5.726 4.866 1.086", "Al 8.295 6.330 0.801", "N 4.621 6.667 0.861", "N 7.960 4.485 0.848", "Al 0.492 7.409 2.433", "Al 2.961 9.324 2.403", "N -0.217 9.159 2.225", "N 2.375 7.470 2.497", "Al 0.474 1.843 2.443", "Al 2.868 3.697 2.419", "N -0.094 3.663 2.499", "N 2.403 1.806 2.389", "Al 5.322 7.422 2.376", "Lu 7.833 9.174 2.450", "N 4.957 9.300 2.535", "N 7.209 7.101 2.142", "Lu 5.347 1.741 2.505", "Al 8.200 3.599 2.536", "N 4.719 3.736 2.590", "N 7.492 1.886 2.635"]}, "run_times": ["r²SCAN+rVV10 relaxation of the unit cell, with starts or steps proposed by the learned potential PET-MAD, and its Berry phases (4 atoms): 26 s on 8 vCPUs (AMD EPYC).", "r²SCAN+rVV10 relaxations and elastic bands of a clean wall in the DFT code, with starts or steps proposed by the learned potential PET-MAD (60 atoms): 322 s on 8 vCPUs (AMD EPYC).", "r²SCAN+rVV10 single points, with a search for lower electronic states (60 atoms): 61 s on 8 vCPUs (AMD EPYC).", "r²SCAN+rVV10 relaxations of the alloy's two single domains, in the DFT code, with starts or steps proposed by the learned potential PET-MAD (240 atoms): 755 s on 16 vCPUs (Intel Xeon).", "r²SCAN+rVV10 relaxations of the alloy with the wall at one place, in the DFT code, with starts or steps proposed by the learned potential PET-MAD, 5 runs (240 atoms): 291 to 501 s each on 16 vCPUs (AMD EPYC, Intel Xeon).", "r²SCAN+rVV10 elastic bands of one step of the wall, in the DFT code, with starts or steps proposed by the learned potential PET-MAD, 3 runs (240 atoms): 2,808 to 5,291 s each on 16 vCPUs (Intel Xeon).", "r²SCAN+rVV10 single points, with a search for lower electronic states (240 atoms): 977 s on 16 vCPUs (Intel Xeon).", "r²SCAN relaxation of the unit cell, with starts or steps proposed by the learned potential PET-MAD, and its Berry phases (4 atoms): 22 s on 8 vCPUs (AMD EPYC).", "r²SCAN single points, with a search for lower electronic states (240 atoms): 1,745 s on 16 vCPUs (Intel Xeon).", "PBEsol relaxation of the unit cell, with starts or steps proposed by the learned potential PET-MAD, and its Berry phases (4 atoms): 20 s on 8 vCPUs (AMD EPYC).", "PBEsol single points, with a search for lower electronic states (240 atoms): 694 s on 16 vCPUs (Intel Xeon).", "LDA relaxation of the unit cell, with starts or steps proposed by the learned potential PET-MAD, and its Berry phases (4 atoms): 17 s on 8 vCPUs (AMD EPYC).", "LDA single points, with a search for lower electronic states (240 atoms): 746 s on 16 vCPUs (Intel Xeon).", "HSE06 relaxation of the unit cell, with starts or steps proposed by the learned potential PET-MAD (4 atoms): 19 s on 8 vCPUs (AMD EPYC).", "HSE06 single points, with a search for lower electronic states (240 atoms): 315 s on one H100."]}